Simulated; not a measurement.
{"formula": "Yb2Au", "space_group": "Pnma", "property": "Mössbauer parameters", "of": {"nucleus": "197Au"}, "method": {"name": "r²SCAN", "program": "dft", "known_error": "Those of linear gold(I) were 11 to 38% too small, and those of square-planar gold(III) up to 1.9 mm/s off, most of all where the measured one is near zero."}, "notes": ["Spin–orbit coupling is left out, which can move the gradients at and beside Yb and Au. In our tests it moved some heavy elements' by next to nothing, and Bi's in Bi₂Se₃ by over half.", "The line was fitted to shifts from −1.47 to +2.45 mm/s, so one outside that range may be further off.", "The remaining notes are on the crystal's structure and ground state.", "r²SCAN binds trivalent Yb too weakly, by about 0.6 eV for each Yb atom beyond its usual error, and divalent YbCl₂ by 0.4, in our tests against measurement. It also puts Yb's filled 4f levels too high, which narrows the gap of a compound of divalent Yb or closes it."], "caution": "The crystal's structure or ground state is in some doubt; see the notes after the results.", "values": {"sites": {"Au": {"isomer_shift_mm_per_s": null, "quadrupole_splitting_mm_per_s": -0.91, "Vzz_1e21_V_per_m2": -8.36, "asymmetry": 0.39, "Vzz_axis": "towards a neighbouring Yb"}}}, "structure": {"cell": {"a": 7.614, "b": 4.522, "c": 9.242}, "sites": [["Yb", "4c", 0.0249, 0.25, 0.1702], ["Yb", "4c", 0.1452, 0.25, 0.5691], ["Au", "4c", 0.2513, 0.25, 0.8803]], "relaxed_in": "r²SCAN", "starting_structure": "a calculated one from the Materials Project"}, "ground_state": {"method": "r²SCAN", "program": "dft", "energy_above_hull_meV_per_atom": 0, "magnetic_order": "none"}, "notes_on_the_results": {"notes": ["The parameters are for atoms at rest. Velocities are for the γ ray of 77.3 keV. The splitting has the sign of eQVzz, for the ground level's tabulated quadrupole moment Q of +547 mb (Stone, IAEA, INDC(NDS)-0833, 2021).", "At Au the isomer shift comes out as +7.15 mm/s.", "By Löwdin's projections in the DFT code, Au's d orbitals hold 9.57 electrons, and dxy + dx²−y² − (dxz + dyz)/2 − dz² is −0.01, with z along the axis of Vzz. These counts move charge from anions to cations, so they compare only between sites with like neighbours, and to about 0.03 electron. A positive imbalance makes Vzz more positive, but uneven p orbitals, which aren't counted, often outweigh it.", "The isomer shift is against a source in Pt, from the density at the nucleus by a straight line that is fitted to the measured shifts of 12 sites. It misses those by nearly a fifth of their range, so the shift isn't given as a value.", "The remaining notes are on the crystal's structure and ground state.", "Spin–orbit coupling takes the ground state's density of states at the Fermi level from 0.99 to 2.38 per eV per atom. So large a change may come from a sharp peak, and is then unreliable."]}, "run_times": {"this_property": ["r²SCAN single point with electric field gradients (12 atoms, 600 k-points): 5.1 min on 4 vCPUs (Intel Xeon).", "r²SCAN single point with electric field gradients on a coarser k-mesh as a check (12 atoms, 280 k-points): 2.8 min on 4 vCPUs (Intel Xeon).", "r²SCAN single point (12 atoms, 280 k-points): 37 s on 16 vCPUs (AMD EPYC).", "Together these used 41 vCPU-minutes."]}}